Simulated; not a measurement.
{"formula": "Cd2MnTe3", "space_group": "P3m1", "property": "magnetic ground state among collinear orders", "method": {"name": "r²SCAN+rVV10", "program": "dft", "known_error": "On insulators without a U in our tests, it told rightly whether a magnet has a net moment or is an antiferromagnet in 124 of 135, missed measured ordered moments by 0.4 μB on average, and gave an order to 9 of 22 that really have none. Its competing phases and elements may have used any of our builds. Put on one zero, their energies agreed within 0.13 meV per atom in nine of ten, but about one magnetic run in fifty ended in another state."}, "notes": ["The moments are spins alone, and a site's is that within a sphere whose radius is about 0.4 of its atom's shortest bond.", "The values with spin–orbit coupling rest on a further run, with no atom moved and the spins started along c. All the others leave it out.", "Without a U, the gap in r²SCAN+rVV10 of a compound with moments on an open d shell can be several times too narrow.", "With spin–orbit coupling a gap in r²SCAN+rVV10 is usually too narrow, so it needn't be nearer the real one than the gap without."], "caution": "Some of these results are doubtful; see the notes after them.", "structure": {"cell": {"a": 4.556, "c": 11.136}, "sites": [["Cd", "1a", 0, 0, 0], ["Cd", "1b", "1/3", "2/3", 0.3413], ["Mn", "1c", "2/3", "1/3", 0.6662], ["Te", "1a", 0, 0, 0.2528], ["Te", "1b", "1/3", "2/3", 0.595], ["Te", "1c", "2/3", "1/3", 0.9106]], "relaxed_in": "r²SCAN+rVV10", "starting_structure": "a calculated one from the Materials Project"}, "values": {"magnetic_order": "antiferromagnetic", "kind_of_order_is_decided_in_this_method": true, "net_moment_μB_per_formula_unit": 0.0, "site_moments_μB": {"Mn": [4.38, -4.38]}, "with_spin_orbit": {"sizes_of_spin_moments_μB": {"Mn": 4.38}}, "without_it_on_the_same_k_points": {"sizes_of_spin_moments_μB": {"Mn": 4.38}}, "list_of_orders": [{"order": "the ground state's order (spins opposed in 2/3 of the Mn–Mn pairs at 4.57 Å and none at 11.13 Å)", "energy_meV_per_magnetic_atom": -46}, {"order": "spins opposed in 2/3 of the Mn–Mn pairs at 4.57 Å and all at 11.13 Å", "energy_meV_per_magnetic_atom": -44}, {"order": "spins opposed in none of the Mn–Mn pairs at 4.57 Å and all at 11.13 Å", "energy_meV_per_magnetic_atom": -1.6}, {"order": "parallel spins", "energy_meV_per_magnetic_atom": 0}]}, "ground_state": {"method": "r²SCAN+rVV10", "program": "dft", "energy_above_hull_meV_per_atom": 15}, "notes_on_the_results": {"notes": ["By their coarse meshes of k-points, the list's energies can be several meV off.", "Spins are opposed in 2/3 of the Mn–Mn pairs at 4.56 Å. The spins form alternating (100) layers, 3.9 Å apart.", "This is the lowest state found from four collinear starts. The list's distances and energies, per Mn, are from rougher runs with fewer k-points, on the structure relaxed from parallel spins. With the two compared states relaxed and with the full k-points, this state lies 45 meV per Mn below parallel spins.", "By our own fit to the orders' energies, the Mn–Mn pairs at 4.57 Å favour opposed spins, yet this order has 1/3 of them parallel. So a non-collinear order, which this search leaves out, may be lower.", "In its magnetic order, a distortion strains the crystal by up to 0.2%, which is averaged out in the structure that is given."]}}